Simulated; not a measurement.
{"formula": "NiCo2SiO4", "space_group": "Cm", "property": "band gap and magnetic moments under pressure", "method": {"name": "r²SCAN+U (U = 2.4 eV on Ni and 2.3 eV on Co), from cells of slightly less and more volume with the shape and atoms relaxed, at 0 K", "program": "dft", "known_error": "In our tests of r²SCAN on nine mostly stiff crystals without moments, the gap's dE/d ln V was on average 1.0 eV from the measured one and its dE/dP 7 meV per GPa, though a soft crystal's error per GPa can be many times that, and those tests say nothing of a magnet's slopes."}, "notes": ["The remaining notes are on the crystal's structure and ground state.", "In our tests on oxides, the gap in r²SCAN with a U missed measured ones by 0.5 eV on average, and was about as often too wide as too narrow.", "r²SCAN+U can choose the wrong magnetic order, or give one to a crystal that really has none.", "With a U, an order of the d orbitals can distort a crystal far more than it really does."], "caution": "Some of these results are doubtful; see the notes after them.", "values": {"gap_slope_with_pressure_meV_per_GPa": 4.3, "gap_slope_with_log_volume_eV": -0.51, "least_direct_gap_slope_with_log_volume_eV": null, "log_moment_slope_with_log_volume": 0.08, "hydrostatic_bulk_modulus_GPa": 119}, "structure": {"cell": {"a": 6.549, "b": 6.372, "c": 5.204, "beta": 123.7}, "sites": [["Ni", "2a", 0, 0, 0], ["Co", "4b", 0.0847, 0.2164, 0.6304], ["Si", "2a", 0.5774, 0, 0.1342], ["O", "2a", 0.5216, 0, 0.4004], ["O", "2a", 0.8774, 0, 0.2982], ["O", "4b", 0.4594, 0.2029, 0.9044]], "relaxed_in": "r²SCAN+U (U = 2.4 eV on Ni and 2.3 eV on Co)", "starting_structure": "a calculated one from the Alexandria database"}, "ground_state": {"method": "r²SCAN+U", "program": "dft", "energy_above_hull_meV_per_atom": 286, "band_gap_eV": 0.12, "magnetic_order": "ferromagnetic", "kind_of_order_is_decided_in_this_method": false}, "notes_on_the_results": {"notes": ["With 1% less and more volume (steps of 0.01 in ln V), and the shape and atoms relaxed, in the same magnetic order, the pressure changes by +1.20 and −1.18 GPa, which is a bulk modulus of 119 GPa. Each 1% of volume changes a by 0.72%, b by 0.15% and c by 0.31%, and the angles too.", "The r²SCAN+U gap changes by +4 meV when squeezed and by −7 meV when stretched, so dE/d ln V is −0.51 eV and dE/dP is 4.3 meV per GPa.", "The least direct gap changes by −6 meV when squeezed and by −7 meV when stretched. Those make no single slope. The squeezed side alone gives a dE/d ln V of 0.62 eV and the stretched side −0.67, and neither counts as a result.", "The integral of the spin density's size, which is 0.82 μB per atom, changes by −0.08% when squeezed and by +0.08% when stretched, so d ln m/d ln V is 0.08. The net moment doesn't change.", "A slope of under 1 eV in the volume is within the method's error, so even its sign is unsure.", "The remaining notes are on the crystal's structure and ground state.", "The crystal's relaxation began in space group Fmm2 with 8 atoms in the primitive cell, and didn't keep that symmetry.", "The lowest calculated mixture of competing phases rests on the fitted energy of Ni, with which that metal's compounds are usually off by 0.1 eV for each of its atoms, and seldom by over 0.3. Alloys and other metal-rich compounds of Ni are left out in r²SCAN+U, and one of them might lower the mixture.", "The magnetic order is undecided, since an order that lay near or below parallel spins in rougher runs has no final run on this structure.", "The gap depends on the magnetic order: on the k-points of the final runs in r²SCAN+U, an order with opposed spins at +3.7 meV per Ni or Co atom has a gap about 0.7 eV wider than the given order's."]}, "run_times": {"this_property": ["r²SCAN+U relaxation in a fixed cell, 9 runs (16 atoms, 210 k-points, spin-polarised): from 27 s (1 step) to 91 s (5 steps) on 16 vCPUs (AMD EPYC), summing to 9.3 min.", "r²SCAN+U single point, 3 runs (8 atoms, 448 k-points, spin-polarised): 12 to 16 s each on 16 vCPUs (AMD EPYC), summing to 41 s.", "r²SCAN+U single point with band energies, 3 runs (8 atoms, 448 k-points, spin-polarised): from 21 s (bands at 384 k-points) to 27 s (bands at 338 k-points) on 16 vCPUs (AMD EPYC), summing to 75 s.", "Together these used 3.0 vCPU-hours."]}}